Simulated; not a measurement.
{"formula": "LaCoC2", "space_group": "Cc", "property": "Seebeck coefficient against doping and temperature", "of": {"carriers": "electrons"}, "method": {"name": "Boltzmann equation at a constant relaxation time, on r²SCAN's bands with spin–orbit coupling", "program": "The DFT code and BoltzTraP2 26.3.1", "known_error": "In our tests on six undoped semimetals at 300 K, it had the wrong sign in four, and missed the measured coefficients by 9 to 177 μV/K. In later tests with the DFT code on ScAs and WSi₂, whose bands overlap by over 1 eV, it had the right signs, and missed their small coefficients by up to 7 μV/K. In our tests on 18 doped crystals with gaps under 1 eV in r²SCAN, it missed 76 measured coefficients by 24 μV/K in the median, and nine in ten by under 100."}, "notes": ["BoltzTraP2 interpolated the bands from 511 k-points that symmetry leaves distinct, and misses further points near the edges by about 1 meV.", "The undoped values hang on the gap, and the coefficient above all on the assumption that electrons and holes have the same relaxation time.", "Each mass is that of one parabolic band with as many electrons and the same conductivity or Seebeck coefficient. Those are of the electrons alone, and count the undoped crystal's own among them.", "The values without an axis are for grains of all orientations side by side. In so low a symmetry the axes are the conductivity's principal ones, which are found anew at each doping and temperature.", "While one sign of carrier conducts, the coefficient depends on how the relaxation time changes with energy, and not on its length. The second set of values has scattering in proportion to the density of states, which in doped crystals missed measurements by more, nearly always falling short, and sometimes had the wrong sign.", "Doping only moves the Fermi level in the static crystal's bands, which is crude at 10²¹ per cm³. Phonon drag and polarons are left out, and whether the crystal can be so doped or so heated isn't calculated."], "caution": "Some of these results are doubtful; see the notes after them.", "values": {"net_doping_per_cm3": [1e+18, 1e+19, 1e+20, 1e+21], "seebeck_coefficient_microvolt_per_K": {"300 K": [-11, -21, -98, -89], "600 K": [-28, -31, -57, -126], "900 K": [-33, -34, -46, -110]}, "seebeck_coefficient_with_scattering_by_density_of_states_microvolt_per_K": {"300 K": [-37, -42, -72, -15], "600 K": [-5, -7, -19, -51], "900 K": [-5, -6, -11, -51]}, "seebeck_coefficient_by_axis_microvolt_per_K": {"best conducting": {"300 K": [-15, -25, -97, -86], "600 K": [-28, -31, -57, -123], "900 K": [-36, -37, -48, -109]}, "second": {"300 K": [70, 59, -52, -103], "600 K": [21, 18, -13, -137], "900 K": [0, -2, -14, -105]}, "third": {"300 K": [-169, -170, -159, -75], "600 K": [-161, -161, -162, -116], "900 K": [-125, -126, -129, -121]}}, "conductivity_over_relaxation_time_1e18_per_ohm_m_s": {"300 K": [3.6, 3.6, 4.4, 23], "600 K": [10, 10, 10, 22], "900 K": [17, 17, 18, 24]}, "conductivity_over_relaxation_time_by_axis_1e18_per_ohm_m_s": {"best conducting": {"300 K": [5.4, 5.5, 6.7, 33], "600 K": [15, 15, 15, 31], "900 K": [25, 25, 25, 34]}, "second": {"300 K": [3.6, 3.6, 3.6, 21], "600 K": [11, 11, 11, 22], "900 K": [21, 21, 21, 26]}, "third": {"300 K": [1.7, 1.8, 2.8, 15], "600 K": [4.2, 4.2, 4.8, 13], "900 K": [6.6, 6.6, 7.0, 12]}}, "undoped_seebeck_coefficient_microvolt_per_K": {"300 K": -10, "600 K": -28, "900 K": -33}, "undoped_seebeck_coefficient_with_scattering_by_density_of_states_microvolt_per_K": {"300 K": -36, "600 K": -5, "900 K": -5}, "undoped_seebeck_coefficient_by_axis_microvolt_per_K": {"best conducting": {"300 K": -14, "600 K": -28, "900 K": -36}, "second": {"300 K": 71, "600 K": 22, "900 K": 0}, "third": {"300 K": -169, "600 K": -161, "900 K": -125}}, "undoped_conductivity_over_relaxation_time_1e18_per_ohm_m_s": {"300 K": 3.6, "600 K": 10, "900 K": 17}, "undoped_conductivity_over_relaxation_time_by_axis_1e18_per_ohm_m_s": {"best conducting": {"300 K": 5.4, "600 K": 15, "900 K": 25}, "second": {"300 K": 3.7, "600 K": 11, "900 K": 21}, "third": {"300 K": 1.7, "600 K": 4.2, "900 K": 6.6}}, "undoped_carriers_of_each_sign_per_cm3": {"300 K": 7.1e+19, "600 K": 2.4e+20, "900 K": 4.9e+20}, "fermi_level_above_the_conduction_band_bottom_eV": {"300 K": [0.01, 0.01, 0.03, 0.14], "600 K": [0.01, 0.01, 0.02, 0.11], "900 K": [0.0, 0.0, 0.01, 0.09]}, "conductivity_mass_in_electron_masses": {"300 K": [1.0, 1.0, 1.0, 1.2], "600 K": [1.2, 1.2, 1.2, 1.4], "900 K": [1.5, 1.5, 1.5, 1.6]}, "seebeck_mass_in_electron_masses": {"300 K": [2.2, 2.2, 2.2, 3.1], "600 K": [2.7, 2.7, 2.7, 3.0], "900 K": [2.7, 2.7, 2.7, 2.7]}, "highest_power_factor_over_relaxation_time_1e10_W_per_m_K2_s": {"300 K": 18, "600 K": 35, "900 K": 29}, "doping_at_that_power_factor_per_cm3": {"300 K": 1e+21, "600 K": 1e+21, "900 K": 1e+21}, "seebeck_coefficient_at_that_power_factor_microvolt_per_K": {"300 K": -89, "600 K": -126, "900 K": -110}, "with_a_coefficient_of_at_least_100_microvolt_per_K": {"highest_power_factor_over_relaxation_time_1e10_W_per_m_K2_s": {"300 K": 17}, "doping_at_that_power_factor_per_cm3": {"300 K": 7e+20}, "seebeck_coefficient_at_that_power_factor_microvolt_per_K": {"300 K": -100}}, "gap_of_these_bands_eV": 0.01}, "structure": {"cell": {"a": 5.464, "b": 5.465, "c": 7.403, "beta": 102.31}, "sites": [["La", "4a", 0, 0.075, 0], ["Co", "4a", 0.0582, 0.4271, 0.6934], ["C", "4a", 0.332, 0.1773, 0.7717], ["C", "4a", 0.4836, 0.0765, 0.9238]], "relaxed_in": "r²SCAN", "starting_structure": "a calculated one from the Materials Project"}, "ground_state": {"method": "r²SCAN", "program": "dft", "energy_above_hull_meV_per_atom": 0, "magnetic_order": "none"}, "notes_on_the_results": {"notes": ["The undoped crystal's own electrons and holes change the coefficient by 10 μV/K or more up to 10²⁰ per cm³ at 300 K, up to 10²¹ at 600 K and up to 10²¹ at 900 K, and the second set's often at heavier doping and lower temperature too. Those values hang on the gap, and on giving electrons and holes the same relaxation time. r²SCAN usually makes a gap too narrow. HSE06 gives these bands a gap of 0.31 eV.", "The bands have next to no gap or overlap, against a gap or overlap of under 0.05 eV without spin–orbit coupling. A narrow gap or an overlap can change much with the method, and these results with it. r²SCAN puts empty f bands too low and filled ones too high, so these results would be unreliable if the narrow f bands of La lay near a band edge, which this calculation doesn't tell.", "Within 0.3 eV of their bottom, the conduction bands have minima at a point near k = (0.87, 0.08, −0.17) (2 valleys, with one spin), at a point near k = (0.9, 0, −0.2) (2 valleys, with one spin, 0.01 eV higher) and at the zone-boundary point k = (0.5, 0.5, 0) (2 valleys, with one spin, 0.14 eV higher). Here k is in the reciprocal axes of the conventional cell. Valleys with a barrier of under 15 meV between them count as one. Where the coupling parts the spins, a valley that is named for a point may lie beside it.", "If the real crystal has a gap, even HSE06 may leave it too narrow or closed, since the structure was relaxed without one, which can move the bonds that set it.", "The highest power factor is sought among the dopings of 10¹⁷ to 10²¹ per cm³ that give the coefficient the carriers' own sign, and leave the Fermi level within 0.5 eV of the gap. At 300, 600 and 900 K it is still rising at one of those limits. At 300 K its coefficient is under 100 μV/K in size, so the carriers' own conduction of heat would leave a poor thermoelectric.", "The remaining notes are on the crystal's structure and ground state.", "The ground state's bands, in r²SCAN, touch or overlap only slightly, and that functional can close a real gap."]}, "run_times": {"this_property": ["r²SCAN+SOC single point with band energies, 3 runs (8 atoms, 484 k-points): from 37 s (bands at 116 k-points) to 40 s (bands at 306 k-points) on 16 vCPUs (AMD EPYC), summing to 1.9 min.", "BoltzTraP2, band interpolation and Boltzmann transport (8 atoms, 16 bands, 511 irreducible k-points): 11 s on 4 vCPUs (AMD EPYC).", "BoltzTraP2, band interpolation and search for valleys (8 atoms, 16 bands, 511 irreducible k-points): 7 s on 4 vCPUs (AMD EPYC).", "Together these used 32 vCPU-minutes."]}}